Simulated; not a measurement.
{"formula": "PbIn2F4", "space_group": "I4/mmm", "property": "relaxed structure and formation energy", "method": {"name": "r²SCAN+rVV10", "program": "dft", "known_error": "On layered crystals in our tests, it missed measured formation enthalpies by 0.08 eV per atom and volumes by 1.9% on average; but in 131 F-rich crystals, r²SCAN+rVV10, mostly without a U, made every volume smaller than the measured one, by 6% on average. Its competing phases and elements may have used any of our builds. Put on one zero, their energies agreed within 0.13 meV per atom in nine of ten, but about one magnetic run in fifty ended in another state."}, "notes": ["A learned potential took the relaxation's first steps, and DFT finished it. No distortion of lower symmetry was looked for, except any that an order of spins or orbitals brings, so the crystal may be unstable against one.", "The values with spin–orbit coupling rest on a further run, with no atom moved. All the others leave it out. In our tests on four compounds of Pb, formation energies lay 0.12 eV per atom below measured enthalpies on average without the coupling, and 0.03 below with it.", "The hull is built from a list of measured and predicted phases of these elements, in the same method. Most of those were relaxed by a learned potential and then loosely by DFT, which in a few left the potential's cell as it was.", "Without spin–orbit coupling, which lowers free atoms of Tl, Pb, Bi and Po, the cohesive energy is too high.", "The formation energy is relative to fcc Pb, fcc In and F₂ molecules.", "Our list of phases has no other structure of this formula, so none was compared."], "caution": "Some of these results are doubtful; see the notes after them.", "values": {"formation_energy_eV_per_atom": -2.161, "energy_above_hull_meV_per_atom": 60, "cohesive_energy_eV_per_atom": 3.87, "band_gap_eV": 0.94, "gap_is_direct": false, "least_direct_gap_eV": 2.22, "density_g_per_cm3": 6.61, "volume_Å3_per_atom": 18.41, "magnetic_order": "none", "formation_energy_with_spin_orbit_eV_per_atom": -2.103, "band_gap_with_spin_orbit_eV": 0.87, "least_direct_gap_with_spin_orbit_eV": 2.16, "dimensions_of_bonding": 2, "is_polar": false, "nearest_neighbours_Å": {"In–F": 2.45, "Pb–F": 2.53}, "neighbours": {"Pb": "8 F at 2.53 Å [PbF₈ cube]", "In": "4 F at 2.45 Å [InF₄, all to one side, with angles of 72 and 112°]", "F": "2 In at 2.45 Å and 2 Pb at 2.53 Å"}, "shortest_distances_of_other_pairs_Å": {"In–In": 3.54}, "lowest_mixture_of_other_formulas": [{"formula": "Pb2InF7", "space_group": "P2_1/c", "share_of_atoms": 0.476, "formation_energy_eV_per_atom": -2.726, "structure_is_from": "the Materials Project"}, {"formula": "PbInF5", "space_group": "C2/c", "share_of_atoms": 0.333, "formation_energy_eV_per_atom": -2.77, "structure_is_from": "Alexandria"}, {"formula": "In", "share_of_atoms": 0.191}], "energy_above_that_mixture_meV_per_atom": 60}, "structure": {"cell": {"a": 4.053, "c": 15.692}, "sites": [["Pb", "2a", 0, 0, 0], ["In", "4e", 0, 0, 0.316], ["F", "8g", 0, 0.5, 0.0967]], "relaxed_in": "r²SCAN+rVV10", "before_relaxation": {"source": "a calculated one from the Alexandria database", "space_group": "I4/mmm", "cell": {"a": 4.173, "c": 16.299}, "sites": [["Pb", "2a", 0, 0, 0], ["In", "4e", 0, 0, 0.322], ["F", "8g", 0, 0.5, 0.0934]]}}, "notes_on_the_results": {"notes": ["Through its 8 F, Pb shares edges with 4 Pb and 8 In. Through its 4 F, In shares edges with 4 Pb, and corners with 4 In (In–F–In 112°).", "The strongest bonds, judged by their lengths, form layers, and the shortest contact between those is In–In at 3.54 Å.", "The relaxed crystal is itself among the listed phases, one from Alexandria.", "No moments survive from a start with parallel spins.", "The band gap is indirect, from the zone-boundary point k = (0, 0, 1) to the zone-boundary point k = (0.5, 0.5, 0). The least direct gap lies at the zone-boundary point k = (0.5, 0.5, 0). Here k is in the reciprocal axes of the conventional cell.", "Spin–orbit coupling narrows the gap in r²SCAN+rVV10 little, if at all. In our tests on such compounds of Pb, Bi or Po, that gap was typically 20 to 30% narrower than HSE06's, which may itself be too wide."]}, "run_times": {"relaxation_and_ground_state": ["The learned potential PET-MAD, first guess at the structure, which DFT may not use (7 atoms): 10 s on 4 vCPUs (AMD EPYC).", "r²SCAN+rVV10 single point, 2 runs (7 atoms): 3 s (100 k-points) and 5 s (64 k-points, spin-polarised) on 4 vCPUs (AMD EPYC).", "r²SCAN+rVV10 relaxation, 2 runs (7 atoms): 12 s (64 k-points, 7 steps) and 12 s (147 k-points, 5 steps) on 4 vCPUs (Intel Xeon).", "r²SCAN+rVV10 relaxation (7 atoms, 400 k-points, 2 steps): 7 s on 16 vCPUs (Intel Xeon).", "r²SCAN+rVV10 single point with band energies, 2 runs (7 atoms, 243 k-points): 4 s (bands at 25 k-points) and 8 s (bands at 127 k-points) on 4 vCPUs (AMD EPYC).", "r²SCAN+rVV10+SOC single point with band energies (7 atoms, 100 k-points, bands at 10 k-points): 6 s on 4 vCPUs (AMD EPYC).", "Together these used 5.9 vCPU-minutes."]}}